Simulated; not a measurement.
{"formula": "Bi2Te3", "space_group": "Fmm2", "property": "phonon spectrum", "method": {"name": "harmonic phonons by finite displacements in r²SCAN+rVV10", "program": "Our DFT code for the forces and phonopy 4.13 for the interpolation, with our own scripts for the force constants and sums", "known_error": "In our tests of r²SCAN, 11 of 136 crystals with a measured structure had an imaginary mode, and in 7 crystals whose lowest mode was at 20i to 73i cm⁻¹, VASP's lay within 9 cm⁻¹ of it."}, "notes": ["The force constants are from frozen waves at 10 distinct wavevectors, on a superlattice that is at least 15 Å across.", "The LO–TO splitting is from Born charges and ε∞ found by perturbation theory in our DFT code with r²SCAN.", "The zone's boundary is listed only where a wave doubles the cell.", "The dispersion's lines are in the reciprocal axes of the conventional cell, and run from Γ up to the wave that doubles the primitive cell. A point with * is interpolated, which is least sure for the lowest branches, and can make a real mode imaginary. At ζ = 0 the longitudinal modes have their shift for that direction.", "A negative frequency is an imaginary one.", "Wavevectors q are in the reciprocal axes of the conventional cell. After ≡ comes the shortest equivalent one.", "The vibrations are calculated without spin–orbit coupling, which can shift them with such heavy atoms.", "The remaining notes are on the crystal's structure and ground state.", "The ground state's two gaps alone don't show whether spin–orbit coupling has inverted the bands.", "Without spin–orbit coupling, the gap in r²SCAN+rVV10 of a compound of Pb, Bi or Po can be far wider than the real one, as it is in PbTe and Bi₂Te₃.", "With spin–orbit coupling a gap in r²SCAN+rVV10 is usually too narrow, unless the bands are inverted, so it needn't be nearer the real one than the gap without."], "caution": "Some of these results are doubtful; see the notes after them.", "structure": {"cell": {"a": 4.393, "b": 21.723, "c": 7.517}, "sites": [["Bi", "8c", 0, 0.0962, 0], ["Te", "4a", 0, 0, 0.3337], ["Te", "8c", 0, 0.1754, 0.6642]], "relaxed_in": "r²SCAN+rVV10", "starting_structure": "a calculated one from the Alexandria database"}, "values": {"has_imaginary_modes": true, "most_imaginary_frequency_cm-1": -10, "most_imaginary_at": "q = (0, 1, 0)", "highest_frequency_cm-1": 147, "optical_frequencies_at_gamma_cm-1": [32, 34, 63, 77, 78, 98, 104, 105, 105, 109, 141, 147], "frequencies_at_zone_boundary_cm-1": {"q = (0, 1, 0)": [-10, 18, 23, 31, 33, 57, 77, 80, 100, 100, 104, 108, 118, 147, 147], "q = (1/2, 1/2, 1/2)": [36, 39, 45, 48, 58, 67, 74, 86, 96, 98, 99, 106, 109, 122, 134], "q = (0, 0, 1)": [36, 36, 44, 50, 56, 70, 74, 86, 93, 100, 103, 104, 108, 121, 134], "q = (1, 0, 0) ≡ (0, 1, 1)": [38, 40, 42, 48, 59, 65, 79, 85, 98, 99, 103, 104, 108, 124, 133]}, "dispersion_cm-1": {"(ζ, 0, 0)": {"ζ = 0": [0, 0, 0, 32, 34, 63, 78, 97, 98, 104, 105, 109, 128, 141, 147], "ζ = 1/4*": [25, 32, 40, 41, 48, 56, 71, 81, 96, 100, 101, 116, 129, 130, 134], "ζ = 1/2*": [36, 41, 49, 52, 58, 61, 63, 79, 93, 103, 106, 108, 114, 120, 121], "ζ = 3/4*": [41, 43, 49, 54, 62, 69, 76, 76, 94, 100, 107, 108, 109, 121, 121], "ζ = 1": [38, 40, 42, 48, 59, 65, 79, 85, 98, 99, 103, 104, 108, 124, 133]}, "(0, ζ, 0)": {"ζ = 0": [0, 0, 0, 32, 34, 63, 77, 78, 98, 104, 105, 105, 117, 147, 147], "ζ = 1/4*": [-4, 7, 8, 32, 34, 62, 77, 78, 99, 103, 104, 106, 117, 147, 147], "ζ = 1/2*": [-7, 12, 16, 32, 33, 60, 77, 78, 99, 102, 104, 107, 117, 147, 147], "ζ = 3/4*": [-9, 17, 21, 32, 32, 58, 77, 79, 99, 101, 104, 108, 118, 147, 147], "ζ = 1": [-10, 18, 23, 31, 33, 57, 77, 80, 100, 100, 104, 108, 118, 147, 147]}, "(0, 0, ζ)": {"ζ = 0": [0, 0, 0, 32, 34, 63, 77, 98, 98, 105, 105, 109, 130, 141, 147], "ζ = 1/12*": [-1, 7, 10, 32, 34, 63, 77, 96, 98, 104, 105, 111, 130, 141, 146], "ζ = 1/4*": [3, 19, 28, 33, 37, 60, 79, 82, 99, 103, 104, 113, 130, 136, 142], "ζ = 1/2*": [18, 31, 36, 44, 47, 60, 64, 82, 97, 100, 101, 112, 120, 127, 139], "ζ = 3/4*": [31, 35, 45, 46, 53, 68, 76, 78, 91, 100, 102, 108, 109, 122, 137], "ζ = 1": [36, 36, 44, 50, 56, 70, 74, 86, 93, 100, 103, 104, 108, 121, 134]}}, "density_of_states": {"bin_width_cm-1": 10, "percent_of_modes": [0, 1, 2, 10, 12, 9, 8, 7, 6, 9, 14, 8, 9, 5, 1], "percent_imaginary": "<0.1"}, "mean_frequency_cm-1": null, "zero_point_energy_meV_per_atom": null, "vibrational_entropy_J_per_K_mol_atoms": null, "isochoric_heat_capacity_J_per_K_mol_atoms": null}, "measured": ["Measured on Bi2Te3 (rhombohedral, R-3m): highest zone-centre phonon 133 cm⁻¹ (300 K, Raman).", "Measured on Bi2Te3 (R-3m): highest zone-centre phonon 132.1 cm⁻¹ (Raman)."], "ground_state": {"method": "r²SCAN+rVV10", "program": "our DFT code", "energy_above_hull_meV_per_atom": 16, "magnetic_order": "none"}, "notes_on_the_results": {"notes": ["There are imaginary modes at 1 of the 10 wavevectors that were calculated. The lowest calculated mode is 10i cm⁻¹ at the zone-boundary point q = (0, 1, 0). It has 50% of its kinetic energy on Bi and 50% on Te, and moves the atoms mostly along c. So the crystal would probably distort at 0 K, unless zero-point motion prevents it. Heat can make such a structure stable, which harmonic phonons can't show.", "The optical frequencies at Γ are without the shift of the longitudinal modes, which takes none above the highest.", "The sums over the modes don't count as values, since they need every mode to be real. With every imaginary mode taken as a real one of the same size, the sums over the zone give a mean frequency of 80 cm⁻¹, a zero-point energy of 14.9 meV per atom, and at 298 K an entropy of 51.4 and a heat capacity of 24.6 J/(K·mol of atoms).", "The remaining notes are on the crystal's structure and ground state.", "The crystal's relaxation moved far from the starting structure.", "The crystal's relaxation began in space group C2 with 5 atoms in the primitive cell, and ended within 0.03 Å of the higher symmetry of space group Fmm2.", "The crystal lies 16 meV per atom above another structure of this formula, a measured one (COD 9012064) in space group R-3m."]}, "run_times": {"this_property": ["Our DFT code, r²SCAN+rVV10 single point (5 atoms, 288 k-points): 29 s on 4 vCPUs (Intel Xeon).", "Our DFT code, r²SCAN+rVV10 single point, 75 runs: from 12 s (5 atoms, 288 k-points) to 3.7 min (30 atoms, 48 k-points) on 16 vCPUs, summing to 89 min.", "Our DFT code, r²SCAN DFPT permittivity and Born charges with their ground state (5 atoms, 243 k-points, further k-points of its own for the field's response): 84 s on 16 vCPUs (Intel Xeon).", "phonopy, phonon spectrum and thermal properties from given force constants (5 atoms): 2 s on 4 vCPUs (AMD EPYC).", "phonopy, phonon density of states from given force constants (5 atoms): 2 s on 4 vCPUs (Intel Xeon).", "phonopy, phonon dispersion from given force constants (5 atoms): 2 s on 4 vCPUs (Intel Xeon).", "Together these used 24 vCPU-hours."]}}